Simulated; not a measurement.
{"formula": "CrPd6Bi", "space_group": "P4/mmm", "property": "magnetic moments under pressure", "method": {"name": "r²SCAN, from cells of slightly less and more volume with the shape and atoms relaxed, at 0 K", "program": "dft", "known_error": "In our tests of r²SCAN on three strongly magnetic metals, the net moment's fall with pressure was within 12% of the measured one in two of them, but three times too small in YFe₂, and in 29 crystals whose d ln m/d ln V was 1 or more, another meta-GGA found no magnetic order in half, and typically differed by a factor of two in the rest."}, "notes": ["The values leave out spin–orbit coupling.", "The remaining notes are on the crystal's structure and ground state.", "r²SCAN puts the magnetic metals Cr, Fe and Co too low in energy beside many of their compounds, so one that has been made can seem unstable, most of all where that element is among its competing phases.", "r²SCAN can give a metal moments that are too large, or that the real one lacks, and can choose the wrong order."], "values": {"log_moment_slope_with_log_volume": 0.5, "hydrostatic_bulk_modulus_GPa": 154}, "structure": {"cell": {"a": 4.011, "c": 7.94}, "sites": [["Cr", "1a", 0, 0, 0], ["Pd", "1c", 0.5, 0.5, 0], ["Pd", "1d", 0.5, 0.5, 0.5], ["Pd", "4i", 0, 0.5, 0.2377], ["Bi", "1b", 0, 0, 0.5]], "relaxed_in": "r²SCAN", "starting_structure": "a calculated one from the Alexandria database"}, "ground_state": {"method": "r²SCAN", "program": "dft", "energy_above_hull_meV_per_atom": 13, "magnetic_order": "antiferromagnetic"}, "notes_on_the_results": {"notes": ["With 2% less and more volume (steps of 0.02 in ln V), and the shape and atoms relaxed, in the same magnetic order, the pressure changes by +3.25 and −2.91 GPa, which is a bulk modulus of 154 GPa. Each 1% of volume changes a by 0.32% and c by 0.36%.", "The integral of the spin density's size, which is 0.51 μB per atom, changes by −1.02% when squeezed and by +1.00% when stretched, so d ln m/d ln V is 0.50."]}, "run_times": {"this_property": ["r²SCAN relaxation in a fixed cell, 5 runs (16 atoms, 360 k-points, spin-polarised): from 22 s (1 step) to 46 s (3 steps) on 16 vCPUs (AMD EPYC), summing to 2.8 min."]}}